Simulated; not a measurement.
{"series": "Responses to fields and strains: AlN with n Mg on cation sites and n Zr on cation sites, in a cell of 48 formula units, as a film at +2% strain", "what_changes": "the number n", "about": "These values are gathered from the members' own records, and the series may have further members that aren't given here. A pair of members is compared in the methods that have both. The methods disagree on it if two put it in opposite orders, each by more than any stated margin, and it's otherwise too close to tell if one is within that margin. Signs are counted likewise. A percentage is null where the mean size is within the margin. Agreement between methods doesn't show that they're right.", "quantities": [{"quantity": "the wurtzite phase's static permittivity along c", "methods_and_checks": ["DFT, for one domain at 0 K, from structures that the learned potential PET-MAD proposed. Each functional has its own relaxations. Against measurements, the static permittivity of stress-free cells in r²SCAN+rVV10 had errors of −35 to +15% (9 values) in AlN and its alloys."], "members": [{"member": "n = 0 (Al48N48)", "r²SCAN+rVV10": 9.54, "r²SCAN": 9.54, "PBEsol": 10.27, "LDA": 9.99}, {"member": "n = 4 (Al40Mg4Zr4N48)", "r²SCAN+rVV10": 11.93, "r²SCAN": 11.92, "PBEsol": 12.93, "LDA": 12.63}, {"member": "n = 8 (Al32Mg8Zr8N48)", "r²SCAN+rVV10": 14.28, "r²SCAN": 14.21, "PBEsol": 15.61, "LDA": 15.39}], "agreement": {"margin": 0.05, "all methods": {"on_each_member's_sign": {"agree": 3, "disagree": 0}, "on_each_pair's_order": {"agree": 3, "disagree": 0}}, "r²SCAN against r²SCAN+rVV10": {"on_each_member's_sign": {"agree": 3, "disagree": 0}, "on_each_pair's_order": {"agree": 3, "disagree": 0}, "mean_difference": -0.0267, "mean_absolute_difference_as_percent_of_the_mean_size": 0.2, "mean_absolute_difference_in_changes_between_members_as_percent_of_their_mean_size": 1.5}, "PBEsol against r²SCAN+rVV10": {"on_each_member's_sign": {"agree": 3, "disagree": 0}, "on_each_pair's_order": {"agree": 3, "disagree": 0}, "mean_difference": 1.02, "mean_absolute_difference_as_percent_of_the_mean_size": 8.6, "mean_absolute_difference_in_changes_between_members_as_percent_of_their_mean_size": 12.7}, "LDA against r²SCAN+rVV10": {"on_each_member's_sign": {"agree": 3, "disagree": 0}, "on_each_pair's_order": {"agree": 3, "disagree": 0}, "mean_difference": 0.753, "mean_absolute_difference_as_percent_of_the_mean_size": 6.3, "mean_absolute_difference_in_changes_between_members_as_percent_of_their_mean_size": 13.9}}}, {"quantity": "the wurtzite phase's e33, in C/m²", "methods_and_checks": ["DFT, for one domain at 0 K, from structures that the learned potential PET-MAD proposed. Each functional has its own relaxations. Against measurements, the constants e of stress-free cells in r²SCAN+rVV10 had errors of −13 to +24% (14 values) in AlN and its alloys."], "members": [{"member": "n = 0 (Al48N48)", "r²SCAN+rVV10": 1.9, "r²SCAN": 1.85, "PBEsol": 2.0, "LDA": 2.07}, {"member": "n = 4 (Al40Mg4Zr4N48)", "r²SCAN+rVV10": 2.44, "r²SCAN": 2.37, "PBEsol": 2.6, "LDA": 2.7}, {"member": "n = 8 (Al32Mg8Zr8N48)", "r²SCAN+rVV10": 3.04, "r²SCAN": 2.95, "PBEsol": 3.26, "LDA": 3.38}], "agreement": {"margin": 0.015, "all methods": {"on_each_member's_sign": {"agree": 3, "disagree": 0}, "on_each_pair's_order": {"agree": 3, "disagree": 0}}, "r²SCAN against r²SCAN+rVV10": {"on_each_member's_sign": {"agree": 3, "disagree": 0}, "on_each_pair's_order": {"agree": 3, "disagree": 0}, "mean_difference": -0.07, "mean_absolute_difference_as_percent_of_the_mean_size": 2.8, "mean_absolute_difference_in_changes_between_members_as_percent_of_their_mean_size": 3.5}, "PBEsol against r²SCAN+rVV10": {"on_each_member's_sign": {"agree": 3, "disagree": 0}, "on_each_pair's_order": {"agree": 3, "disagree": 0}, "mean_difference": 0.16, "mean_absolute_difference_as_percent_of_the_mean_size": 6.5, "mean_absolute_difference_in_changes_between_members_as_percent_of_their_mean_size": 10.5}, "LDA against r²SCAN+rVV10": {"on_each_member's_sign": {"agree": 3, "disagree": 0}, "on_each_pair's_order": {"agree": 3, "disagree": 0}, "mean_difference": 0.257, "mean_absolute_difference_as_percent_of_the_mean_size": 10.4, "mean_absolute_difference_in_changes_between_members_as_percent_of_their_mean_size": 14.9}}}, {"quantity": "the wurtzite phase's d33 with its plane clamped, in pm/V", "methods_and_checks": ["DFT, for one domain at 0 K, from structures that the learned potential PET-MAD proposed. Each functional has its own relaxations. Against measurements, the constants d of stress-free cells in r²SCAN+rVV10 had errors of −22 to +28% (9 values) in AlN and its alloys."], "members": [{"member": "n = 0 (Al48N48)", "r²SCAN+rVV10": 5.85, "r²SCAN": 5.7, "PBEsol": 6.8, "LDA": 6.71}, {"member": "n = 4 (Al40Mg4Zr4N48)", "r²SCAN+rVV10": 9.89, "r²SCAN": 9.53, "PBEsol": 11.78, "LDA": 11.82}, {"member": "n = 8 (Al32Mg8Zr8N48)", "r²SCAN+rVV10": 16.48, "r²SCAN": 15.83, "PBEsol": 20.48, "LDA": 20.4}], "agreement": {"margin": 0.05, "all methods": {"on_each_member's_sign": {"agree": 3, "disagree": 0}, "on_each_pair's_order": {"agree": 3, "disagree": 0}}, "r²SCAN against r²SCAN+rVV10": {"on_each_member's_sign": {"agree": 3, "disagree": 0}, "on_each_pair's_order": {"agree": 3, "disagree": 0}, "mean_difference": -0.387, "mean_absolute_difference_as_percent_of_the_mean_size": 3.6, "mean_absolute_difference_in_changes_between_members_as_percent_of_their_mean_size": 4.7}, "PBEsol against r²SCAN+rVV10": {"on_each_member's_sign": {"agree": 3, "disagree": 0}, "on_each_pair's_order": {"agree": 3, "disagree": 0}, "mean_difference": 2.28, "mean_absolute_difference_as_percent_of_the_mean_size": 21.2, "mean_absolute_difference_in_changes_between_members_as_percent_of_their_mean_size": 28.7}, "LDA against r²SCAN+rVV10": {"on_each_member's_sign": {"agree": 3, "disagree": 0}, "on_each_pair's_order": {"agree": 3, "disagree": 0}, "mean_difference": 2.24, "mean_absolute_difference_as_percent_of_the_mean_size": 20.8, "mean_absolute_difference_in_changes_between_members_as_percent_of_their_mean_size": 28.8}}}, {"quantity": "the wurtzite phase's thickness coupling kt², in %", "methods_and_checks": ["DFT, for one domain at 0 K, from structures that the learned potential PET-MAD proposed. Each functional has its own relaxations. Against measurements, the coupling of stress-free cells in r²SCAN+rVV10 had errors of −4 to +94% (7 values) in AlN and its alloys."], "members": [{"member": "n = 0 (Al48N48)", "r²SCAN+rVV10": 11.6, "r²SCAN": 11.1, "PBEsol": 13.0, "LDA": 13.6}, {"member": "n = 4 (Al40Mg4Zr4N48)", "r²SCAN+rVV10": 18.6, "r²SCAN": 17.6, "PBEsol": 21.1, "LDA": 22.2}, {"member": "n = 8 (Al32Mg8Zr8N48)", "r²SCAN+rVV10": 28.4, "r²SCAN": 27.0, "PBEsol": 32.6, "LDA": 33.6}], "agreement": {"margin": 0.15, "all methods": {"on_each_member's_sign": {"agree": 3, "disagree": 0}, "on_each_pair's_order": {"agree": 3, "disagree": 0}}, "r²SCAN against r²SCAN+rVV10": {"on_each_member's_sign": {"agree": 3, "disagree": 0}, "on_each_pair's_order": {"agree": 3, "disagree": 0}, "mean_difference": -0.967, "mean_absolute_difference_as_percent_of_the_mean_size": 4.9, "mean_absolute_difference_in_changes_between_members_as_percent_of_their_mean_size": 5.4}, "PBEsol against r²SCAN+rVV10": {"on_each_member's_sign": {"agree": 3, "disagree": 0}, "on_each_pair's_order": {"agree": 3, "disagree": 0}, "mean_difference": 2.7, "mean_absolute_difference_as_percent_of_the_mean_size": 13.8, "mean_absolute_difference_in_changes_between_members_as_percent_of_their_mean_size": 16.7}, "LDA against r²SCAN+rVV10": {"on_each_member's_sign": {"agree": 3, "disagree": 0}, "on_each_pair's_order": {"agree": 3, "disagree": 0}, "mean_difference": 3.6, "mean_absolute_difference_as_percent_of_the_mean_size": 18.4, "mean_absolute_difference_in_changes_between_members_as_percent_of_their_mean_size": 19.0}}}, {"quantity": "the wurtzite phase's C33, in GPa", "methods_and_checks": ["DFT, for one domain at 0 K, from structures that the learned potential PET-MAD proposed. Each functional has its own relaxations. Against measurements, the stiffness of stress-free cells in r²SCAN+rVV10 had errors of −16 to +14% (19 values) in AlN and its alloys."], "members": [{"member": "n = 0 (Al48N48)", "r²SCAN+rVV10": 324.0, "r²SCAN": 325.0, "PBEsol": 295.0, "LDA": 308.0}, {"member": "n = 4 (Al40Mg4Zr4N48)", "r²SCAN+rVV10": 247.0, "r²SCAN": 249.0, "PBEsol": 220.0, "LDA": 228.0}, {"member": "n = 8 (Al32Mg8Zr8N48)", "r²SCAN+rVV10": 184.0, "r²SCAN": 186.0, "PBEsol": 159.0, "LDA": 166.0}], "agreement": {"margin": 1.5, "all methods": {"on_each_member's_sign": {"agree": 3, "disagree": 0}, "on_each_pair's_order": {"agree": 3, "disagree": 0}}, "r²SCAN against r²SCAN+rVV10": {"on_each_member's_sign": {"agree": 3, "disagree": 0}, "on_each_pair's_order": {"agree": 3, "disagree": 0}, "mean_difference": 1.67, "mean_absolute_difference_as_percent_of_the_mean_size": 0.7, "mean_absolute_difference_in_changes_between_members_as_percent_of_their_mean_size": 0.7}, "PBEsol against r²SCAN+rVV10": {"on_each_member's_sign": {"agree": 3, "disagree": 0}, "on_each_pair's_order": {"agree": 3, "disagree": 0}, "mean_difference": -27.0, "mean_absolute_difference_as_percent_of_the_mean_size": 10.7, "mean_absolute_difference_in_changes_between_members_as_percent_of_their_mean_size": 2.9}, "LDA against r²SCAN+rVV10": {"on_each_member's_sign": {"agree": 3, "disagree": 0}, "on_each_pair's_order": {"agree": 3, "disagree": 0}, "mean_difference": -17.7, "mean_absolute_difference_as_percent_of_the_mean_size": 7.0, "mean_absolute_difference_in_changes_between_members_as_percent_of_their_mean_size": 2.1}}}]}